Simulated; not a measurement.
{"step": "NH3* + F* → NH2* + HF*", "face": "Rh(211)", "about": "Part of a network of reactions for the thermal atomic layer deposition of Rh on itself. The slab was cut from the crystal at rev-vdW-DF2's lattice (a = 3.811 Å), and is 8.4 Å thick, with its lowest 50% of atoms held. It has (111) terraces three atoms wide, between (100) steps. In rev-vdW-DF2's tests of this slab with Cl, CO and an adatom, a finer k-mesh than the energies' moved an energy of adsorption by up to 0.02 eV (1.3%), a wider cell (where the site was the same) by 0.006 eV (0.4%), and more held layers by 0.03 eV (1.7%), where the percentages are of those energies' mean size. The clean slab has no moment in rev-vdW-DF2, but r²SCAN+rVV10 has a magnetic state that is 2 meV an atom lower, which isn't used.", "method": "Plane-wave PAW DFT in our DFT code. rev-vdW-DF2 made the structures and vibrations, from starts that learned potentials proposed, and r²SCAN+rVV10, optB88-vdW and RPBE are single points on those structures. optB88-vdW is close kin to rev-vdW-DF2, so their agreement shows little, and RPBE has no dispersion, so it binds large fragments too weakly. A star marks what is adsorbed. Each fragment is alone in its cell on a clean face, where a film that grows is crowded and rough. Energies are electronic, with no zero-point energy unless they say so. The slab is Rh72, with its lowest 36 atoms held, in a cell of 1.07 nm² by 25 Å, with a dipole correction. Its k-mesh is 2×2 shifted for structures and 3×3 for energies, which are extrapolated from a Gaussian smearing of 0.2 eV. Each energy had a search for lower electronic states. rev-vdW-DF2's also tested for a magnet, and the other methods have spin only where it found one. Wavenumbers are with the slab held still, so by the reduced mass the stretch of a bond to one of its atoms is too low, by up to about half where that atom is much the lighter. Reactants and products are each at their lowest found, and apart, from runs that aren't among those timed here. Atoms count as bonded within 1.22 times the sum of their covalent radii plus 0.1 Å, and hollows of different stacking aren't told apart.", "search": "The learned potential PET-MAD began 18 scans and 40 guesses with the bonds half made, and refined the lowest, which it also tried at 24 other places. Another learned potential climbed from 32 copies of the lowest tops. DFT tried 1 of the lowest paths, and a lower one may exist. Moves between sites and conformers are taken to be faster than the step. One calculator jumped between all these structures, which is the likely cause of any warning on its trajectory's energy.", "known_errors": ["Against 15 barriers of small molecules on Ru, Rh, Ir and NiAl, derived from measurements (three are those of functionals that match molecular beams, one of them RPBE), the mean absolute error was 0.41 eV (46% of the mean size) in rev-vdW-DF2, 0.50 (55%) in r²SCAN+rVV10, 0.35 (39%) in optB88-vdW and 0.16 (18%) in RPBE. On average rev-vdW-DF2 put the 7 from the gas 0.56 eV (77%) too low, the 5 splittings on the surface 0.29 eV (31%) too low and the 3 recombinations 0.28 eV (22%) too high. In rev-vdW-DF2, 29 differences between them of over 0.2 eV (0.87 on average) were 58% off, and 86% had the right sign. So rev-vdW-DF2 missed our pass mark (0.2 eV and 25%, with differences under 50% off and 85% right in sign). RPBE met it. Trends between faces are barely tested. No measured case had a halogen, a precursor or a large ligand, or was on Mo or a silicide.", "A random 162 steps were searched again on PET-MAD alone, about three times as hard and from another seed. In rev-vdW-DF2 its top was over 0.1 eV lower (about 14% of a typical barrier) in 24, and that much higher in 11. Only 10 of the lower ones were converged saddles that lead to the products, and those were at most 0.5 eV lower.", "As a test of the program alone, VASP made r²SCAN+rVV10 single points on the same structures for 1099 steps of smaller fragments without spin. Its barriers differed from our DFT code's by a mean 0.004 eV (0.6% of their mean size), and by at most 0.03."], "outcome": "The top is a saddle that was converged on DFT's forces, with a negative curvature along its mode. DFT relaxations from its two sides gave the structures before and after it. Those could stop at 0.05 eV/Å, so either may be a shelf and no true minimum.", "top_above_the_reactants_eV": {"rev-vdW-DF2": 0.71, "r²SCAN+rVV10": 0.78, "optB88-vdW": 0.74, "RPBE": 0.66, "range": "0.12 eV, 17% of their mean size (0.07 eV without RPBE)"}, "reaction_energy_eV": {"rev-vdW-DF2": 0.29, "r²SCAN+rVV10": 0.37, "optB88-vdW": 0.34, "RPBE": 0.27, "range": "0.10 eV, 31% of their mean size (0.08 eV without RPBE)", "signs": "agree"}, "rates": {"about": "By transition-state theory, at kT/h over the highest in free energy of the top and the two sides, with no tunnelling, diffusion or count of equivalent paths. Where two fragments meet, a constant is per site, and is to be multiplied by both coverages. The adsorbate's atoms vibrate harmonically on a rigid slab, with imaginary modes and those under 50 cm⁻¹ raised to that, which understates the entropy of what is loosely bound.", "°C": [200, 300, 400], "forward": {"rev-vdW-DF2_zero_point_change_to_the_top_eV": -0.09, "rev-vdW-DF2_prefactor_over_the_top_at_300_°C_per_s": "7.0e+11", "log10_rate_constant_per_s": {"rev-vdW-DF2": [5.3, 6.4, 7.2], "r²SCAN+rVV10": [4.6, 5.8, 6.7], "optB88-vdW": [4.9, 6.1, 7.0], "RPBE": [5.8, 6.8, 7.6], "range": [1.2, 1.0, 0.9], "range_without_RPBE": [0.7, 0.6, 0.5]}}, "backward": {"rev-vdW-DF2_zero_point_change_to_the_top_eV": -0.01, "rev-vdW-DF2_prefactor_over_the_top_at_300_°C_per_s": "1.1e+12", "log10_rate_constant_per_s": {"rev-vdW-DF2": [7.8, 8.5, 9.0], "r²SCAN+rVV10": [7.9, 8.6, 9.1], "optB88-vdW": [7.8, 8.5, 9.0], "RPBE": [8.0, 8.7, 9.2], "range": [0.2, 0.2, 0.2], "range_without_RPBE": [0.1, 0.1, 0.1]}}}, "in_rev-vdW-DF2": {"apart": {"NH3*": "N to 1 Rh", "F*": "F to 2 Rh", "HF*": "no bond to the slab", "NH2*": "N to 2 Rh"}, "along_the_path": {"before": {"eV_against_the_top_on_the_structures_mesh": -0.84, "parting_N1–H2_Å": 1.05, "forming_H2–F5_Å": 1.7, "bonded": "N to 1 Rh; F to 1 Rh"}, "top": {"eV_against_the_top_on_the_structures_mesh": 0.0, "parting_N1–H2_Å": 1.65, "forming_H2–F5_Å": 1.01, "bonded": "N to 1 Rh"}, "after": {"eV_against_the_top_on_the_structures_mesh": -0.33, "parting_N1–H2_Å": 2.68, "forming_H2–F5_Å": 0.97, "bonded": "N to 2 Rh"}}, "at_the_top": {"bonds_to_the_slab_Å": {"N1–Rh(s)": [2.02]}, "own_bonds_Å": {"N1–H3": 1.02, "N1–H4": 1.02, "H2–F5": 1.01}, "bader_charge_e": -0.4, "bader_charges_e": {"N1": -1.07, "H2": 0.66, "H3": 0.37, "H4": 0.37, "F5": -0.73}, "work_function_eV": {"clean": 5.15, "with_it": 4.96}, "d_band_centre_of_the_bonded_atoms_when_clean_eV": -1.6, "largest_move_of_a_slab_atom_Å": 0.06, "wavenumbers_cm-1": "207i 54 109 133 183 466 491 542 672 1004 1039 1473 2389 3361 3464", "structure_Å": "N1 0.00 0.00 1.84; H2 -1.26 1.01 2.20; H3 0.83 0.49 2.18; H4 -0.15 -0.86 2.38; F5 -2.03 1.65 2.29; Rh(s) -0.71 0.29 -0.03"}}, "notes_on_the_results": {"doubts": ["The minimum just before the top, with the reactants side by side, lies 0.13 eV below them apart, so the barrier from there is that much higher."]}, "run_times": ["a search for a fragment's poses with the learned potential PET-MAD (76 atoms): 84 s on 16 vCPUs (Intel Xeon).", "a search for a step's saddles with the learned potential PET-MAD (77 atoms): 1,004 s on 16 vCPUs (AMD EPYC).", "rev-vdW-DF2 search for a saddle and its ends in our DFT code, with the learned potential PET-MAD choosing the steps (77 atoms): 406 s on 16 vCPUs (AMD EPYC).", "rev-vdW-DF2 relaxation of a slab in our DFT code (72 atoms): 34 s on 16 vCPUs (AMD EPYC).", "rev-vdW-DF2 single point on a slab in our DFT code, with a search for lower electronic states, 3 runs (72 to 77 atoms): 25 to 363 s each on 16 vCPUs (AMD EPYC).", "r²SCAN+rVV10 single point on a slab in our DFT code, with a search for lower electronic states, 2 runs (72 to 77 atoms): 122 to 174 s each on 16 vCPUs (AMD EPYC).", "optB88-vdW single point on a slab in our DFT code, with a search for lower electronic states, 2 runs (72 to 77 atoms): 38 to 103 s each on 16 vCPUs (AMD EPYC, Intel Xeon).", "RPBE single point on a slab in our DFT code, with a search for lower electronic states, 2 runs (72 to 77 atoms): 29 to 62 s each on 16 vCPUs (AMD EPYC).", "searches for saddles and their ends with a learned potential, and not DFT (77 atoms): 25 s on one shared H100.", "rev-vdW-DF2 force constants of an adsorbate by finite differences in our DFT code (77 atoms): 1,035 s on 16 vCPUs (Intel Xeon)."]}